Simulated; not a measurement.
{"formula": "Li2Pt(IO3)6", "space_group": "P3", "property": "point defect", "of": {"defect": "interstitial Li"}, "method": {"name": "r²SCAN supercell at one k-point, searched from several starting structures in PBEsol, corrected for its size, and set against HSE06's band edges", "program": "VASP 6.6.1, with our DFT code for the band edges and the permittivity, and pydefect 0.10.1 for the correction"}, "notes": ["Charges from +1 to −1 were calculated, in a supercell of 81 atoms whose images lie 10.7 Å apart. There, at one mean-value k-point, away from Γ, VASP relaxed seven defect structures with PBEsol, and then, with r²SCAN, the best at each charge that the defect held. A relaxation stops, often at its first step in the second functional, once it is predicted to gain under 4 meV more in the first or 8 meV in the second, and that gain is counted. One that runs out of steps may have up to 50 meV left. The size correction (after Kumagai and Oba) uses a static permittivity of 7.0 to 9.1 by axis.", "Only its likeliest places were calculated, so a lower one may have been missed. Only the nearest neighbours are listed, so longer bonds may be left out. In such a compound of Pt, HSE06's gap may be too wide as well as too narrow, and the levels' depths err with it. The edges' error also passes into the formation energies of charged states, and of those with a shallow or localised carrier.", "The remaining notes are on the crystal's structure and ground state.", "In our tests on compounds of Rh, Ir, Pd, Pt or Au with oxygen or a halogen, the gap in r²SCAN was typically 30 to 50% narrower than HSE06's, which may itself be too wide."], "structure": {"cell": {"a": 9.285, "c": 5.289}, "sites": [["Li", "1a", 0, 0, 0], ["Li", "1b", "1/3", "2/3", 0.4549], ["Pt", "1c", "2/3", "1/3", 0.553], ["I", "3d", 0.0072, 0.3612, 0.9132], ["I", "3d", 0.3048, 0.3024, 0.4236], ["O", "3d", 0.057, 0.2149, 0.7768], ["O", "3d", 0.1135, 0.5337, 0.6994], ["O", "3d", 0.1717, 0.7229, 0.2343], ["O", "3d", 0.2189, 0.1233, 0.2195], ["O", "3d", 0.463, 0.2088, 0.7655], ["O", "3d", 0.5294, 0.3875, 0.3231]], "relaxed_in": "r²SCAN", "starting_structure": "a guess, made by putting other elements into another crystal's structure, and relaxing or resizing it with learned potentials"}, "values": {"host_band_gap_eV": 3.54, "stable_charges": [1, 0], "further_charges_may_be_stable": true, "transition_levels": [{"charges": "+1/0", "above_valence_band_eV": 2.35, "below_conduction_band_eV": 1.18, "kind": "electron localised at the defect"}], "formation_energy_with_fermi_level_at_valence_band_top_eV": {"+1": -1.16, "0": 1.19, "-1": 5.01}, "formation_energy_with_fermi_level_in_mid_gap_eV": 0.61, "growth_for_these_energies": {"chemical_potentials_from_elements_at_0_K_eV": {"Li": -4.15}, "in_equilibrium_with": ["solid PtO₂ from the Materials Project", "solid LiIO₃ from the Materials Project"]}, "unpaired_electrons": {"+1": 0, "0": 1}, "capture_of_a_carrier": {"charge_before": 0, "captures": "hole", "zero_phonon_line_eV": 2.35, "relaxation_energy_eV": 1.04, "mean_phonon_energy_meV": 57, "huang_rhys_factor": 18.4, "classical_barrier_to_nonradiative_capture_eV": 0.41, "emission_peak_if_radiative_eV": 1.31, "emission_width_at_300_K_eV": 0.64}}, "ground_state": {"method": "r²SCAN", "program": "our DFT code", "energy_above_hull_meV_per_atom": 0, "magnetic_order": "none"}, "notes_on_the_results": {"notes": ["Aligned by the mean electrostatic potential, HSE06's valence-band top lies 0.78 eV below r²SCAN's, and its conduction-band bottom 0.40 eV above r²SCAN's, whose gap is 2.35 eV with the supercell's settings. These values leave out spin–orbit coupling, which narrows the ground state's gap by 0.04 eV. Unless it is said below, a deep level stays put while those edges move, so its depth changes by that edge's shift.", "At the level (+1/0) the electron is localised on a single Pt (one with 6 O neighbours). Its energy is taken from the orbital that it fills, in the distorted cell with that orbital empty, since r²SCAN would spread it out, and moves with the conduction-band bottom from r²SCAN to HSE06. It isn't known whether the defect can turn negative, since no starting structure put a second electron into the first one's distortion.", "At a charge of +1, it has 6 O at 2.09 to 2.26 Å. At a charge of 0 the defect has the localised electron. 54% of its orbital is on one Pt, with 24% in all on two O nearby. The Pt's 6 bonds to O, of 2.01 Å, lengthen by between 0.01 and 0.24 Å.", "At a charge of −1 it or the atoms near it can rearrange, but the best such structure that was found misses being stable by 0.28 eV where it comes nearest: it has 5 O at 1.97 to 2.32 Å, and one I atom has moved 1.0 Å off its site.", "By these energies the crystal can't form from I₂ and O₂ at 1000 K and 1 bar (−1.06 eV for I and −1.10 eV for O), so the growth that needs the least of those gases is taken, whether or not it is the best. From its element at 0 K, whatever else that would form, it costs 4.15 eV less.", "At a charge of 0 the defect can capture a hole from the valence-band top, which frees 2.35 eV. The atoms then move, by 4.1 amu^½ Å in mass-weighted distance, and give 1.04 eV to phonons, so the emission peaks at 1.31 eV. Of that relaxation, 0.19 eV is the correction for the cell's size, mostly for the ions' polarisation beyond it. The motion and its forces are only those within the cell. By the forces that set off that motion, the phonons' mean energy is 57 meV, and so the Huang–Rhys factor is 18. That makes the band 0.57 eV wide at half its height in the cold, and 0.64 eV at 300 K. The two states' parabolas cross 0.41 eV up, which is the classical barrier to capture without light. Any error in HSE06's gap passes into these energies. Stiff modes rule the phonons' mean energy, so the Huang–Rhys factor is a lower bound. The hole is taken from its band's edge, though by this method it first traps itself in this crystal, by perhaps 0.27 eV, which would lower the zero-phonon line by as much. In our tests in GaN, this method's emission peaks were 0.15 to 0.9 eV too low.", "By this method an electron also traps itself in the perfect crystal, by 0.83 eV, so no more than the rest of its depth binds it to the defect.", "With the Fermi level less than 1.16 eV above the valence-band top its energy is below zero, so it would form until it had pushed the Fermi level back."], "on_the_method": {"known_error": "This sort of defect wasn't checked systematically, but donors' levels deeper than 0.1 eV were 0.4 eV from measured ones on average, and anion vacancies' 0.6 eV; formation energies were 0.5 eV off for Schottky and Frenkel pairs, nearly all in halides, and a like calculation of neutral oxygen vacancies was 0.8 eV off."}}, "run_times": {"this_property": ["Our DFT code, r²SCAN single point (27 atoms, 36 k-points): 47 s on 4 vCPUs (Intel Xeon).", "Our DFT code, HSE06 single point with band energies (27 atoms, 36 k-points, bands at 4 k-points): 3.2 min on 16 vCPUs (AMD EPYC).", "Our DFT code, r²SCAN single point with band energies (27 atoms, 48 k-points, bands at 4 k-points): 47 s on 4 vCPUs (Intel Xeon).", "Our DFT code, r²SCAN DFPT Γ-point phonons, permittivity and Born charges with their ground state (27 atoms, 36 k-points, further k-points of its own for the field's response): 3.4 min on 16 vCPUs (Intel Xeon).", "pydefect, finite-size charge corrections, 11 runs: 2 s each on 4 vCPUs (Intel Xeon), summing to 22 s.", "Its runs, timed or not, include those on the perfect crystal, and any on an element, but not those behind its hull of competing phases."]}}